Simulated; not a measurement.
{"material": "amorphous Al₂Hf₂O₇ on Si", "family": "amorphous insulators on silicon, germanium and other cubic channels", "design": {"channel": "Si", "host": "Al", "guest": "Hf", "share": 0.5, "nitrogen": 0}, "what": "one periodic stack of amorphous Al₂Hf₂O₇ and Si(001), with two interfaces", "formula": "Al22Hf22O93Si88", "method": "A stack is periodic, with two abrupt interfaces on Si(001), and has no native oxide, interlayer, hydrogen or fixed charge. The insulator has just enough extra anions to take the electrons of the faces' cut bonds. The insulator was melted and quenched between the faces by the learned potential PET-MAD, with every mass set to 25 u, under restraints that keep the channel whole, its back bonds free of anions, the anions apart and the film unpolarised. Then r²SCAN relaxed it for up to about eight steps at one k-point, with the channel's inner planes held, and lined up the two sides by the potentials at their atoms. The insulator's edges are medians over 6 cells of the glass alone, which PET-MAD quenched and r²SCAN relaxed. They are from PBE0 with 1/ε∞ of exact exchange, in one snapshot of PET-MAD's zero-point and 300 K vibrations. The channel's edges are HSE06's at r²SCAN's lattice, with the valence edge raised as spin–orbit coupling raises r²SCAN's. The code is our DFT code, but for the channel's lattice and spin–orbit shift and the glass's ε∞, which are VASP's.", "check_against_measurements": {"summary": "This method failed its check, against internal photoemission from one group on 12 channels and photoemission from seven groups on silicon. Between channels, a change in the insulator's conduction edge over the channel's valence edge was 0.68 eV off (root mean square), where 0.5 was allowed and predicting no change gives 0.70. A change of insulator was 0.69 eV off for electrons, against 0.64, and 0.87 for holes, against 0.92. Without silica, both were about twice as far off as predicting no change. Against internal photoemission, the conduction edges of insulators other than silica lay 0.5 eV too low on silicon, on average, and 0.5 eV too high on germanium. Barriers for holes were 0.7 eV too high on average, and Al₂O₃'s and HfO₂'s on silicon 0.9 to 2.3 eV too high. Nine of the alloy channels weren't compared, SiGe among them. The channel's gap, which the barrier for electrons subtracts, is unchecked, as are the density, the permittivity and the bonds.", "properties": {}}, "caveats": ["The potential feels no long-range field, and it sets where the ions near the interface end up, and so the interface's dipole. Melting eight pairs again in r²SCAN moved their mean barriers by up to 0.7 eV, and the standard errors leave that out.", "A stack has a gap if r²SCAN gives it over 0.3 eV at its one k-point. The others are averaged in, and the mean is unsound if they are the majority.", "By our own rule, a cell is partly crystallised if its cations' strongest Bragg peak is over half a perfect crystal's. Glassy ones have 0.15 to 0.4 of it, and some lie between.", "The hybrid's gaps of these glasses can miss those of real films by about 2 eV either way. Silica's is 9.9 eV against a measured 8.9 (Afanas'ev and Stesmans, 2000)."], "against_photoemission": "In this design's mean, the insulator's conduction edge over the channel's valence edge is 0.53 eV below one group's measured value, and the barrier for holes is 1.50 eV above one group's measured value.", "this_stack": {"electron_barrier_ev": 2.268, "hole_barrier_ev": null, "r2scan_gap_at_one_k_point_ev": 0.74}, "mean_of_all_stacks": {"electron_barrier_ev": 1.531, "hole_barrier_ev": null, "percent_with_a_gap": 100.0}, "partly_crystallised": false, "strongest_bragg_peak_of_the_cations": 0.195, "mean_atom_of_the_channel_faces": {"bonds_to_insulator_anions": 1.938, "bonds_to_insulator_cations": 0.0, "bonds_along_the_face": 0.0, "share_with_under_four_bonds": 0.062}, "largest_force_left_ev_angstrom": 0.059, "quench_ps": 14.1, "structure_from_learned_potential": {"lattice_angstrom": [[10.88, 0.0, 0.0], [0.0, 10.88, 0.0], [0.0, 0.0, 31.077]], "sites_fractional": [["Si", 0.0231, 0.0493, 0.4452], ["Si", 0.2385, 0.2438, 0.4287], ["Si", 0.0125, 0.5329, 0.4387], ["Si", 0.2133, 0.7397, 0.4333], ["Si", 0.5228, 0.0146, 0.4439], ["Si", 0.7139, 0.2402, 0.4403], ["Si", 0.4363, 0.4509, 0.427], ["Si", 0.7335, 0.7285, 0.4439], ["Si", 0.1093, 0.3794, 0.3937], ["Si", 0.3775, 0.1134, 0.3948], ["Si", 0.108, 0.8886, 0.3951], ["Si", 0.3617, 0.628, 0.3942], ["Si", 0.61, 0.3703, 0.3927], ["Si", 0.869, 0.1346, 0.3988], ["Si", 0.6206, 0.8668, 0.3982], ["Si", 0.8718, 0.6354, 0.3941], ["Si", 0.9917, 0.2489, 0.3504], ["Si", 0.2475, 0.9958, 0.3507], ["Si", 0.9973, 0.7547, 0.3496], ["Si", 0.2441, 0.4957, 0.3498], ["Si", 0.4927, 0.2426, 0.3488], ["Si", 0.7504, 0.9962, 0.3538], ["Si", 0.498, 0.7483, 0.3514], ["Si", 0.7471, 0.5006, 0.3521], ["Si", 0.125, 0.125, 0.3063], ["Si", 0.375, 0.375, 0.3063], ["Si", 0.125, 0.625, 0.3063], ["Si", 0.375, 0.875, 0.3063], ["Si", 0.625, 0.125, 0.3063], ["Si", 0.875, 0.375, 0.3063], ["Si", 0.625, 0.625, 0.3063], ["Si", 0.875, 0.875, 0.3063], ["Si", 0.0, 0.0, 0.2626], ["Si", 0.25, 0.25, 0.2626], ["Si", 0.0, 0.5, 0.2626], ["Si", 0.25, 0.75, 0.2626], ["Si", 0.5, 0.0, 0.2626], ["Si", 0.75, 0.25, 0.2626], ["Si", 0.5, 0.5, 0.2626], ["Si", 0.75, 0.75, 0.2626], ["Si", 0.125, 0.375, 0.2188], ["Si", 0.375, 0.125, 0.2188], ["Si", 0.125, 0.875, 0.2188], ["Si", 0.375, 0.625, 0.2188], ["Si", 0.625, 0.375, 0.2188], ["Si", 0.875, 0.125, 0.2188], ["Si", 0.625, 0.875, 0.2188], ["Si", 0.875, 0.625, 0.2188], ["Si", 0.0, 0.25, 0.175], ["Si", 0.25, 0.0, 0.175], ["Si", 0.0, 0.75, 0.175], ["Si", 0.25, 0.5, 0.175], ["Si", 0.5, 0.25, 0.175], ["Si", 0.75, 0.0, 0.175], ["Si", 0.5, 0.75, 0.175], ["Si", 0.75, 0.5, 0.175], ["Si", 0.125, 0.125, 0.1313], ["Si", 0.375, 0.375, 0.1313], ["Si", 0.125, 0.625, 0.1313], ["Si", 0.375, 0.875, 0.1313], ["Si", 0.625, 0.125, 0.1313], ["Si", 0.875, 0.375, 0.1313], ["Si", 0.625, 0.625, 0.1313], ["Si", 0.875, 0.875, 0.1313], ["Si", 0.0022, 0.0009, 0.0881], ["Si", 0.2559, 0.241, 0.088], ["Si", 0.0057, 0.497, 0.0877], ["Si", 0.2565, 0.7384, 0.0869], ["Si", 0.5047, 0.9977, 0.0856], ["Si", 0.748, 0.2484, 0.086], ["Si", 0.5017, 0.4999, 0.0838], ["Si", 0.7514, 0.7451, 0.0867], ["Si", 0.1291, 0.3629, 0.0458], ["Si", 0.3785, 0.1209, 0.0409], ["Si", 0.1291, 0.8687, 0.0487], ["Si", 0.3727, 0.6161, 0.0356], ["Si", 0.6275, 0.3718, 0.039], ["Si", 0.8716, 0.1176, 0.0428], ["Si", 0.6271, 0.8667, 0.041], ["Si", 0.8842, 0.623, 0.0439], ["Si", 0.9826, 0.2607, 0.0023], ["Si", 0.2639, 0.9691, 0.0029], ["Si", 0.994, 0.769, 0.0019], ["Si", 0.2632, 0.4536, 0.9957], ["Si", 0.4833, 0.2618, 0.9942], ["Si", 0.7776, 0.9665, 0.9985], ["Si", 0.4795, 0.7713, 0.9945], ["Si", 0.7796, 0.4842, 0.9994], ["O", 0.2492, 0.1037, 0.8891], ["Al", 0.2144, 0.3612, 0.6052], ["O", 0.6, 0.6212, 0.761], ["O", 0.5379, 0.0939, 0.5783], ["O", 0.559, 0.2298, 0.6523], ["O", 0.623, 0.1259, 0.4554], ["Al", 0.2767, 0.7254, 0.7299], ["Hf", 0.2446, 0.0822, 0.5857], ["O", 0.454, 0.3542, 0.8631], ["O", 0.528, 0.7389, 0.9451], ["O", 0.2649, 0.0833, 0.7163], ["O", 0.0661, 0.9922, 0.5814], ["O", 0.7172, 0.7538, 0.6614], ["O", 0.7923, 0.5301, 0.5476], ["Hf", 0.8522, 0.1863, 0.8463], ["O", 0.0697, 0.7182, 0.9608], ["Al", 0.648, 0.9973, 0.6003], ["Hf", 0.0081, 0.4068, 0.9222], ["O", 0.5402, 0.2036, 0.9511], ["O", 0.6657, 0.3755, 0.791], ["O", 0.1742, 0.0098, 0.9646], ["Al", 0.8195, 0.872, 0.8522], ["Hf", 0.141, 0.6571, 0.6397], ["O", 0.8048, 0.9563, 0.73], ["O", 0.1681, 0.9248, 0.8273], ["O", 0.0534, 0.0447, 0.7568], ["O", 0.525, 0.7121, 0.8608], ["O", 0.8955, 0.3839, 0.9831], ["O", 0.0244, 0.5489, 0.6855], ["O", 0.261, 0.9323, 0.5455], ["O", 0.7094, 0.832, 0.8092], ["O", 0.0333, 0.2201, 0.9538], ["O", 0.2682, 0.5228, 0.8426], ["O", 0.3723, 0.5692, 0.9191], ["Al", 0.8215, 0.8341, 0.7676], ["O", 0.4982, 0.9907, 0.8866], ["Al", 0.4131, 0.7138, 0.9023], ["O", 0.9959, 0.0617, 0.672], ["O", 0.2346, 0.3714, 0.6651], ["O", 0.0187, 0.9077, 0.8981], ["Hf", 0.984, 0.5923, 0.5625], ["O", 0.1245, 0.6272, 0.4497], ["Al", 0.1172, 0.8513, 0.558], ["O", 0.9275, 0.4537, 0.7974], ["Hf", 0.0903, 0.0745, 0.9129], ["O", 0.0881, 0.6896, 0.8321], ["O", 0.1168, 0.2177, 0.5987], ["O", 0.1459, 0.6978, 0.5742], ["Al", 0.6297, 0.7611, 0.6129], ["O", 0.7701, 0.8263, 0.4811], ["O", 0.2824, 0.8063, 0.8919], ["O", 0.342, 0.252, 0.5887], ["O", 0.5276, 0.1275, 0.7363], ["O", 0.2983, 0.0998, 0.8022], ["Hf", 0.5418, 0.763, 0.7941], ["O", 0.5661, 0.8669, 0.735], ["O", 0.7545, 0.3334, 0.4783], ["Al", 0.396, 0.641, 0.5845], ["Al", 0.1358, 0.0739, 0.8062], ["Al", 0.3156, 0.5246, 0.7896], ["O", 0.6954, 0.5949, 0.4647], ["O", 0.1776, 0.4535, 0.9523], ["Al", 0.5063, 0.2388, 0.5977], ["O", 0.3745, 0.3596, 0.9775], ["O", 0.8469, 0.2149, 0.7828], ["Hf", 0.5673, 0.4592, 0.7432], ["Hf", 0.6249, 0.0961, 0.908], ["O", 0.8528, 0.2716, 0.6254], ["Al", 0.3618, 0.483, 0.6648], ["Al", 0.8184, 0.3763, 0.7672], ["Hf", 0.8438, 0.9127, 0.5308], ["O", 0.749, 0.5158, 0.6348], ["O", 0.3713, 0.8744, 0.9852], ["Al", 0.6854, 0.881, 0.697], ["O", 0.9719, 0.7874, 0.5383], ["Hf", 0.6719, 0.6418, 0.9037], ["O", 0.4065, 0.4188, 0.7647], ["Al", 0.6143, 0.129, 0.691], ["Hf", 0.338, 0.9743, 0.8562], ["Hf", 0.1162, 0.4178, 0.7137], ["Hf", 0.1434, 0.962, 0.7009], ["Al", 0.7862, 0.4856, 0.4925], ["O", 0.9447, 0.6521, 0.6199], ["O", 0.3329, 0.4995, 0.6076], ["O", 0.8118, 0.0501, 0.5785], ["O", 0.7038, 0.8532, 0.574], ["Hf", 0.8449, 0.6141, 0.6806], ["O", 0.8873, 0.8682, 0.9872], ["O", 0.1298, 0.3647, 0.8752], ["O", 0.7328, 0.554, 0.9571], ["O", 0.4714, 0.9518, 0.4868], ["Hf", 0.7132, 0.3439, 0.6551], ["O", 0.4054, 0.7138, 0.5362], ["Al", 0.0836, 0.8179, 0.7993], ["O", 0.4235, 0.9028, 0.8034], ["O", 0.2651, 0.5951, 0.6935], ["O", 0.8024, 0.753, 0.8881], ["O", 0.3249, 0.7275, 0.6263], ["O", 0.7865, 0.0242, 0.8683], ["O", 0.341, 0.352, 0.4497], ["O", 0.1079, 0.8145, 0.6615], ["O", 0.9308, 0.8652, 0.8077], ["O", 0.164, 0.4879, 0.7706], ["O", 0.9579, 0.0101, 0.4898], ["O", 0.513, 0.461, 0.6805], ["Hf", 0.9539, 0.1266, 0.6125], ["O", 0.6102, 0.3629, 0.5897], ["O", 0.675, 0.499, 0.8688], ["Al", 0.3687, 0.8493, 0.512], ["O", 0.3367, 0.8596, 0.7042], ["Hf", 0.3996, 0.0166, 0.7514], ["O", 0.2781, 0.9947, 0.6375], ["O", 0.6735, 0.0068, 0.6595], ["O", 0.9492, 0.5094, 0.4863], ["O", 0.1418, 0.8084, 0.7466], ["O", 0.7679, 0.45, 0.715], ["O", 0.8895, 0.3153, 0.8879], ["Hf", 0.0699, 0.5035, 0.8315], ["Al", 0.3743, 0.8661, 0.6477], ["Al", 0.6719, 0.5084, 0.5851], ["O", 0.5626, 0.6251, 0.5934], ["O", 0.6694, 0.2261, 0.8637], ["O", 0.7255, 0.0209, 0.9543], ["O", 0.7492, 0.2112, 0.7027], ["O", 0.0308, 0.1288, 0.8461], ["O", 0.3587, 0.6744, 0.7743], ["O", 0.5186, 0.8731, 0.6242], ["O", 0.8481, 0.7137, 0.733], ["Al", 0.6074, 0.3694, 0.847], ["O", 0.1403, 0.1487, 0.4544], ["O", 0.2606, 0.8154, 0.473], ["Hf", 0.9038, 0.1268, 0.7275], ["Hf", 0.3142, 0.4192, 0.8932], ["Hf", 0.0984, 0.7488, 0.8985], ["O", 0.094, 0.4657, 0.5866], ["O", 0.9922, 0.2933, 0.7207], ["O", 0.0089, 0.569, 0.8928]]}, "structure_after_r2scan": {"lattice_angstrom": [[10.88, 0.0, 0.0], [0.0, 10.88, 0.0], [0.0, 0.0, 31.077]], "sites_fractional": [["Si", 0.0285, 0.0579, 0.444], ["Si", 0.2423, 0.2487, 0.4279], ["Si", 0.0166, 0.5357, 0.4388], ["Si", 0.2129, 0.7464, 0.4359], ["Si", 0.5262, 0.0222, 0.4422], ["Si", 0.7156, 0.2475, 0.441], ["Si", 0.4351, 0.4539, 0.425], ["Si", 0.7393, 0.7343, 0.4434], ["Si", 0.1119, 0.3834, 0.3935], ["Si", 0.3804, 0.1185, 0.3941], ["Si", 0.1113, 0.8935, 0.3958], ["Si", 0.364, 0.6376, 0.396], ["Si", 0.6115, 0.3744, 0.3922], ["Si", 0.8711, 0.1413, 0.3993], ["Si", 0.6232, 0.8709, 0.3985], ["Si", 0.8755, 0.6378, 0.3945], ["Si", 0.9945, 0.2517, 0.3502], ["Si", 0.2501, 0.9982, 0.3505], ["Si", 0.0007, 0.7574, 0.3499], ["Si", 0.248, 0.4999, 0.3506], ["Si", 0.4951, 0.2451, 0.3481], ["Si", 0.7533, 0.9989, 0.354], ["Si", 0.501, 0.7518, 0.3513], ["Si", 0.7498, 0.5036, 0.3518], ["Si", 0.125, 0.125, 0.3063], ["Si", 0.375, 0.375, 0.3063], ["Si", 0.125, 0.625, 0.3063], ["Si", 0.375, 0.875, 0.3063], ["Si", 0.625, 0.125, 0.3063], ["Si", 0.875, 0.375, 0.3063], ["Si", 0.625, 0.625, 0.3063], ["Si", 0.875, 0.875, 0.3063], ["Si", 0.0, 0.0, 0.2626], ["Si", 0.25, 0.25, 0.2626], ["Si", 0.0, 0.5, 0.2626], ["Si", 0.25, 0.75, 0.2626], ["Si", 0.5, 0.0, 0.2626], ["Si", 0.75, 0.25, 0.2626], ["Si", 0.5, 0.5, 0.2626], ["Si", 0.75, 0.75, 0.2626], ["Si", 0.125, 0.375, 0.2188], ["Si", 0.375, 0.125, 0.2188], ["Si", 0.125, 0.875, 0.2188], ["Si", 0.375, 0.625, 0.2188], ["Si", 0.625, 0.375, 0.2188], ["Si", 0.875, 0.125, 0.2188], ["Si", 0.625, 0.875, 0.2188], ["Si", 0.875, 0.625, 0.2188], ["Si", 0.0, 0.25, 0.175], ["Si", 0.25, 0.0, 0.175], ["Si", 0.0, 0.75, 0.175], ["Si", 0.25, 0.5, 0.175], ["Si", 0.5, 0.25, 0.175], ["Si", 0.75, 0.0, 0.175], ["Si", 0.5, 0.75, 0.175], ["Si", 0.75, 0.5, 0.175], ["Si", 0.125, 0.125, 0.1313], ["Si", 0.375, 0.375, 0.1313], ["Si", 0.125, 0.625, 0.1313], ["Si", 0.375, 0.875, 0.1313], ["Si", 0.625, 0.125, 0.1313], ["Si", 0.875, 0.375, 0.1313], ["Si", 0.625, 0.625, 0.1313], ["Si", 0.875, 0.875, 0.1313], ["Si", 0.0007, 0.0029, 0.0883], ["Si", 0.2551, 0.2421, 0.0878], ["Si", 0.0052, 0.498, 0.0878], ["Si", 0.2557, 0.7399, 0.0873], ["Si", 0.5026, 0.9994, 0.086], ["Si", 0.7485, 0.2497, 0.0863], ["Si", 0.5022, 0.5002, 0.0841], ["Si", 0.7515, 0.7457, 0.087], ["Si", 0.1292, 0.3658, 0.0455], ["Si", 0.3781, 0.1233, 0.0404], ["Si", 0.1283, 0.8715, 0.0496], ["Si", 0.3735, 0.619, 0.0364], ["Si", 0.6307, 0.3748, 0.0393], ["Si", 0.8725, 0.1221, 0.0424], ["Si", 0.6265, 0.8694, 0.0423], ["Si", 0.8859, 0.6262, 0.0439], ["Si", 0.9824, 0.2673, 0.0014], ["Si", 0.2605, 0.972, 0.0034], ["Si", 0.9942, 0.7745, 0.0024], ["Si", 0.2668, 0.4573, 0.9968], ["Si", 0.4875, 0.2649, 0.9956], ["Si", 0.7753, 0.9698, 0.0001], ["Si", 0.4788, 0.7763, 0.9962], ["Si", 0.781, 0.4902, 0.9994], ["O", 0.2496, 0.1064, 0.8911], ["Al", 0.2249, 0.3785, 0.6065], ["O", 0.6114, 0.6261, 0.7735], ["O", 0.556, 0.1132, 0.5779], ["O", 0.5704, 0.236, 0.6537], ["O", 0.6259, 0.132, 0.4562], ["Al", 0.2913, 0.7486, 0.7302], ["Hf", 0.2524, 0.0985, 0.5861], ["O", 0.4643, 0.374, 0.8637], ["O", 0.5307, 0.7479, 0.947], ["O", 0.2656, 0.1089, 0.7147], ["O", 0.0776, 0.009, 0.5819], ["O", 0.7301, 0.7667, 0.6549], ["O", 0.801, 0.5421, 0.5481], ["Hf", 0.8542, 0.2024, 0.8469], ["O", 0.0709, 0.7307, 0.9603], ["Al", 0.6652, 0.0165, 0.6001], ["Hf", 0.017, 0.4171, 0.921], ["O", 0.5443, 0.2096, 0.9518], ["O", 0.6846, 0.3837, 0.7914], ["O", 0.1677, 0.0082, 0.9648], ["Al", 0.8421, 0.8878, 0.857], ["Hf", 0.1546, 0.6757, 0.6391], ["O", 0.8148, 0.9934, 0.7327], ["O", 0.1703, 0.9406, 0.8256], ["O", 0.0618, 0.0676, 0.7567], ["O", 0.5292, 0.7272, 0.863], ["O", 0.8975, 0.3911, 0.9826], ["O", 0.0359, 0.5767, 0.6871], ["O", 0.2719, 0.9491, 0.5466], ["O", 0.7128, 0.8575, 0.8183], ["O", 0.0333, 0.2266, 0.9526], ["O", 0.2776, 0.5424, 0.8423], ["O", 0.3697, 0.5843, 0.9207], ["Al", 0.7995, 0.8636, 0.7693], ["O", 0.5008, 0.0039, 0.8855], ["Al", 0.4165, 0.7269, 0.9038], ["O", 0.0047, 0.0831, 0.6716], ["O", 0.243, 0.3916, 0.6665], ["O", 0.0115, 0.9131, 0.8939], ["Hf", 0.9944, 0.6079, 0.5619], ["O", 0.1275, 0.6302, 0.4509], ["Al", 0.1256, 0.8689, 0.5562], ["O", 0.9387, 0.4759, 0.796], ["Hf", 0.0886, 0.0792, 0.9128], ["O", 0.0922, 0.7071, 0.8306], ["O", 0.125, 0.2368, 0.5994], ["O", 0.1562, 0.7161, 0.5739], ["Al", 0.6344, 0.7815, 0.6098], ["O", 0.7791, 0.8342, 0.4799], ["O", 0.2857, 0.8195, 0.8914], ["O", 0.3519, 0.2675, 0.5909], ["O", 0.5402, 0.1225, 0.7357], ["O", 0.2973, 0.1237, 0.8046], ["Hf", 0.5538, 0.7827, 0.7972], ["O", 0.6299, 0.8558, 0.7405], ["O", 0.7554, 0.3407, 0.4794], ["Al", 0.4046, 0.6576, 0.5849], ["Al", 0.1357, 0.0915, 0.8077], ["Al", 0.3297, 0.5421, 0.7896], ["O", 0.701, 0.603, 0.4661], ["O", 0.1849, 0.4562, 0.9525], ["Al", 0.5167, 0.2525, 0.5994], ["O", 0.3802, 0.3652, 0.9803], ["O", 0.8655, 0.2305, 0.7842], ["Hf", 0.584, 0.4747, 0.7466], ["Hf", 0.6302, 0.1037, 0.9083], ["O", 0.8571, 0.2829, 0.6291], ["Al", 0.3738, 0.5014, 0.6665], ["Al", 0.84, 0.3895, 0.7639], ["Hf", 0.8501, 0.9254, 0.5286], ["O", 0.7611, 0.53, 0.6347], ["O", 0.368, 0.8763, 0.9862], ["Al", 0.7285, 0.8838, 0.6955], ["O", 0.9786, 0.8024, 0.5388], ["Hf", 0.6782, 0.656, 0.9041], ["O", 0.4231, 0.4326, 0.7679], ["Al", 0.6331, 0.1351, 0.6921], ["Hf", 0.3401, 0.9836, 0.856], ["Hf", 0.1228, 0.4411, 0.7138], ["Hf", 0.1479, 0.9826, 0.6996], ["Al", 0.7922, 0.493, 0.4932], ["O", 0.9565, 0.6673, 0.6193], ["O", 0.3416, 0.5188, 0.6094], ["O", 0.8246, 0.0654, 0.5774], ["O", 0.7095, 0.8725, 0.5716], ["Hf", 0.8548, 0.634, 0.6784], ["O", 0.8861, 0.8726, 0.9884], ["O", 0.1383, 0.3786, 0.8734], ["O", 0.7337, 0.5629, 0.9577], ["O", 0.4695, 0.9592, 0.4843], ["Hf", 0.7155, 0.3622, 0.6573], ["O", 0.4137, 0.7277, 0.5363], ["Al", 0.0827, 0.8354, 0.7971], ["O", 0.4275, 0.9218, 0.8005], ["O", 0.2787, 0.6172, 0.6939], ["O", 0.8143, 0.7615, 0.8902], ["O", 0.3385, 0.7482, 0.6268], ["O", 0.7988, 0.041, 0.8729], ["O", 0.3432, 0.3571, 0.4499], ["O", 0.1215, 0.8331, 0.661], ["O", 0.9293, 0.8794, 0.8054], ["O", 0.1785, 0.5032, 0.7702], ["O", 0.9675, 0.0215, 0.4899], ["O", 0.5249, 0.4764, 0.6828], ["Hf", 0.9621, 0.1457, 0.6116], ["O", 0.6149, 0.3813, 0.5928], ["O", 0.6837, 0.514, 0.8692], ["Al", 0.3706, 0.8607, 0.5117], ["O", 0.3586, 0.8826, 0.706], ["Hf", 0.3922, 0.0483, 0.7535], ["O", 0.2869, 0.0133, 0.6383], ["O", 0.7011, 0.0178, 0.6596], ["O", 0.9553, 0.5126, 0.4869], ["O", 0.154, 0.8295, 0.7458], ["O", 0.7779, 0.4769, 0.7153], ["O", 0.8953, 0.3351, 0.8859], ["Hf", 0.08, 0.5209, 0.8302], ["Al", 0.3872, 0.8877, 0.6484], ["Al", 0.6809, 0.5244, 0.5858], ["O", 0.5708, 0.6414, 0.5934], ["O", 0.6737, 0.2391, 0.8653], ["O", 0.7188, 0.0211, 0.9561], ["O", 0.7518, 0.2378, 0.7071], ["O", 0.033, 0.1405, 0.8487], ["O", 0.3715, 0.6918, 0.774], ["O", 0.5304, 0.8966, 0.6245], ["O", 0.8464, 0.7638, 0.7246], ["Al", 0.6182, 0.3842, 0.847], ["O", 0.1465, 0.1553, 0.4547], ["O", 0.2483, 0.8197, 0.4784], ["Hf", 0.9129, 0.1482, 0.7275], ["Hf", 0.3204, 0.4352, 0.8922], ["Hf", 0.101, 0.7575, 0.8978], ["O", 0.1058, 0.4839, 0.5876], ["O", 0.9864, 0.3297, 0.7231], ["O", 0.0217, 0.5807, 0.8925]]}, "definitions": "The barrier for holes is the channel's valence edge less the insulator's, and that for electrons is the insulator's conduction edge less the channel's. By our own rule, the glass's valence edge passes over one filled level for every 20 anions, which in oxides usually puts it 0.2 to 0.7 eV under the highest, and with nitrogen can put it further. Its conduction edge passes over up to as many empty levels that are spread over fewer than ten atoms.", "notes_on_the_results": {"why_null": "The main method's barriers for holes are left null, as their mean misses the measurements on this pair by over 1 eV. So are any other method's that miss by as much, and any estimate that is made from them."}, "run_times": ["r²SCAN and HSE06 on the channel's crystal in our DFT code (8 atoms): 26 s on 16 vCPUs (Intel Xeon).", "melt, quench and vibrations of the glass with PET-MAD, 6 runs (110 atoms): 1,183 to 3,055 s each on 4 vCPUs (AMD EPYC, Intel Xeon).", "r²SCAN relaxation of the glass in our DFT code, 6 runs (110 atoms): 103 to 421 s each on 16 vCPUs (AMD EPYC, Intel Xeon).", "levels of the glass in our DFT code, once with HSE06 and twice with dielectric-dependent PBE0, 6 runs (110 atoms): 289 to 497 s each on 16 vCPUs (AMD EPYC).", "melt and quench of the insulator on the channel with PET-MAD, 10 runs (225 atoms): 495 to 1,260 s each on 16 vCPUs (AMD EPYC, Intel Xeon).", "r²SCAN relaxation of the stack in our DFT code, 10 runs (225 atoms): 121 to 373 s each on 16 vCPUs (AMD EPYC, Intel Xeon)."]}